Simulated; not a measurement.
{"formula": "TaCuZnGa", "space_group": "Pmmm", "property": "electric field gradients and quadrupole couplings", "method": {"name": "r²SCAN", "program": "dft", "known_error": "In our tests on 74 crystals, 83 quadrupole couplings of various elements lay typically 10% from the measured ones, and within 25% four times in five, though small ones can be far off."}, "notes": ["The gradients are for atoms at rest. Vzz is the tensor's principal value of largest size. A coupling is the size of eQVzz/h, for the isotope's tabulated quadrupole moment Q (Stone, IAEA, INDC(NDS)-0833, 2021).", "Spin–orbit coupling is left out, which can move the gradients at and beside Ta. In our tests it moved some heavy elements' by next to nothing, and Bi's in Bi₂Se₃ by over half."], "caution": "Some of these results are doubtful; see the notes after them.", "structure": {"cell": {"a": 3.794, "b": 3.824, "c": 3.968}, "sites": [["Ta", "1a", 0, 0, 0], ["Cu", "1g", 0, 0.5, 0.5], ["Zn", "1d", 0.5, 0, 0.5], ["Ga", "1f", 0.5, 0.5, 0]], "relaxed_in": "r²SCAN", "starting_structure": "a calculated one from the Alexandria database"}, "values": {"sites": {"Ta": {"Vzz_1e21_V_per_m2": 5.01, "asymmetry": 0.18, "isotope": "181Ta", "quadrupole_coupling_size_MHz": 384, "highest_NQR_line_MHz": 82.0}, "Cu": {"Vzz_1e21_V_per_m2": 4.09, "asymmetry": 0.15, "Vzz_axis": "along a", "isotope": "63Cu", "quadrupole_coupling_size_MHz": 21.7, "highest_NQR_line_MHz": 10.9}, "Zn": {"Vzz_1e21_V_per_m2": 5.86, "asymmetry": 0.46, "isotope": "67Zn", "quadrupole_coupling_size_MHz": 17.3, "highest_NQR_line_MHz": 5.0}, "Ga": {"Vzz_1e21_V_per_m2": 10.8, "asymmetry": 0.14, "isotope": "69Ga", "quadrupole_coupling_size_MHz": 44.5, "highest_NQR_line_MHz": 22.3}}}, "ground_state": {"method": "r²SCAN", "program": "dft", "energy_above_hull_meV_per_atom": 84, "magnetic_order": "none"}, "notes_on_the_results": {"notes": ["By Löwdin's projections, Cu's d orbitals hold 9.69 electrons, and dxy + dx²−y² − (dxz + dyz)/2 − dz² is −0.05, with z along the axis of Vzz. These counts move charge from anions to cations, so they compare only between sites with like neighbours, and to about 0.03 electron. A positive imbalance makes Vzz more positive, but uneven p orbitals, which aren't counted, often outweigh it.", "At Ta, Zn and Ga, a coarser mesh of k-points may change the gradient by up to a quarter, or by 0.04 × 10²¹ V/m² where it is small."]}, "run_times": {"this_property": ["r²SCAN single point with electric field gradients, 2 runs (4 atoms): 31 s (6,720 k-points) and 53 s (16,800 k-points) on 16 vCPUs (Intel Xeon).", "r²SCAN single point (4 atoms, 3,718 k-points): 96 s on 4 vCPUs (Intel Xeon).", "Together these used 29 vCPU-minutes."]}}